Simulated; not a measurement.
{"formula": "KNa2DyCl6", "space_group": "R3", "property": "band gap", "method": {"name": "HSE06, without phonons or spin–orbit coupling", "program": "our DFT code"}, "notes": ["HSE06's band edges were sought on its k-mesh, at points where the ground state's bands lie at or near their edges, and where its own levels pointed to a narrower gap. So a place that symmetry doesn't fix is usually taken from those bands, and is only rough.", "Real 4f levels can lie within the gap, and absorb light below it.", "Coordinates of k are in the reciprocal axes of the conventional cell.", "The remaining notes are on the crystal's structure and ground state.", "Dy is calculated as trivalent, with its 4f electrons held in the core, so their moment and levels are left out. Its PAW file is pslibrary's, regenerated with an added f projector that was set by agreement with VASP."], "values": {"band_gap_eV": 6.95, "gap_type": "indirect, but nearly direct", "valence_top_at": "zone-boundary point k = (0, 0.5, 1)", "conduction_bottom_at": "Γ", "least_direct_gap_eV": 6.97, "least_direct_gap_at": "near k = (0.4, −0.38, 0.24)"}, "structure": {"cell": {"a": 7.045, "c": 19.079}, "sites": [["K", "3a", 0, 0, 0], ["Na", "3a", 0, 0, 0.1997], ["Na", "3a", 0, 0, 0.713], ["Dy", "3a", 0, 0, 0.5174], ["Cl", "9b", 0.0172, 0.3378, 0.1138], ["Cl", "9b", 0.0723, 0.7139, 0.2735]], "relaxed_in": "r²SCAN+rVV10", "starting_structure": "a calculated one from the Alexandria database"}, "ground_state": {"method": "r²SCAN+rVV10", "program": "our DFT code", "energy_above_hull_meV_per_atom": 30, "band_gap_eV": 6.04, "magnetic_order_without_4f_moments": "none"}, "notes_on_the_results": {"on_the_method": {"known_error": "In our tests on 19 halides to which it gave over 6 eV, HSE06 was 2 eV narrower than the measured gap on average."}}, "run_times": {"this_property": ["Our DFT code, HSE06 single point with band energies (10 atoms, 25 k-points, bands at 6 k-points): 67 s on 16 vCPUs (Intel Xeon)."]}}